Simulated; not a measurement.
{"what": "The passage of one Cr atom through graphene with a six-atom hole (one ring) whose 6 rim atoms are replaced by N.", "series": ["Metals through graphene with a six-atom hole (one ring) whose 6 rim atoms are replaced by N (the metal changes)", "Cr through openings in graphene (the opening changes)"], "method": "Plane-wave PAW DFT in our DFT code, with a smooth cutoff about 510 eV, Gaussian smearing of 0.05 eV, a dipole correction and a search for lower electronic states at each minimum and top. Structures, and every value that names no other method, are from r²SCAN+rVV10 on a shifted 2×2 k-mesh, at its own lattice constant. The values of HSE06+rVV10, rev-vdW-DF2, RPBE are single points at those structures, and not their own minima or saddles. HSE06's rVV10 has our DFT code's own fitted damping. RPBE has no dispersion. Each value under energies includes the change that r²SCAN+rVV10 gave on a shifted 4×4 k-mesh. The periodic cell is neutral, with one guest, and the sheet free-standing, with no substrate, metal film or field. Energies are static, with no zero-point or thermal terms, and with collinear spin and no spin–orbit coupling.", "search": "The learned potential PET-MAD-S 1.6 proposed the structures: it dropped the atom on up to ten spots of each face (or of one, where they're alike) and put it at 16 random places in the sheet, all within 3.4 Å of the defect's middle. The minima and tops given here were then relaxed in r²SCAN+rVV10, with every atom free and the cell fixed, the tops by a climbing elastic band. The atom was also dropped into the widest channel in r²SCAN+rVV10 itself. The path is the lowest over all those hops, which may be joined through copies by symmetry. Hops that looked far lower than the highest weren't climbed. No path was tried on which the atom stays behind in place of one of the sheet's, so a lower route may exist.", "lab_check": "The barriers are unchecked, as we found no measured one for a metal's passage through a known opening. Against related measurements, mostly on supported sheets or bulk crystals, r²SCAN+rVV10 missed two of our marks. Taking a top under the free atom's energy plus 0.3 eV as passable, it gave 4 of 5 reported outcomes (3 of them inferred with DFT's help), but not the only one that was blocked, Au at bilayer silica. For K on graphene it gave a binding 46% (0.46 eV) stronger, and a height just over 7% lower, than those on graphite, against marks of 25% and 7%. It met our marks on 6 bond lengths in graphene's holes (1.2% off on average; 4 are EXAFS fits of N-doped carbon powders) and on adatoms' sites and magnetism (5 of 6 right, but not Co's site).", "known_errors": "The search can miss a lower path or minimum. A second one, with other random starts and twice the effort, moved 5 of 58 random cases' barriers by over 0.1 eV: one down by 0.4 eV (53%), and four up by 8 to 14%. Another learned potential led DFT to a barrier over 0.1 eV lower in 2 of 27 (by 4 to 5%), and to such a deeper minimum in 1 of 28 (by 7% of its binding). Cells about twice as large moved 10 barriers by 0.05 eV on average (1.5% of their mean, but 45% of the smallest), and their binding energies by up to 7%, though the cases that depend most on the k-mesh weren't among them. In 4 cases VASP, on the same structures, differed by up to 0.02 eV in the barrier (at most 8%) and up to 0.13 eV in the binding energy (29% of that one).", "definitions": "A minimum counts if the guest has pulled none of the sheet's atoms from its place and lies within 4.2 Å of the defect's axis, or else only where no other was found. A landing is the lowest such one that an atom dropped from that side relaxed into, which can lie within the sheet, or at which the proposed paths stopped at over 0.5 Å from the middle on that side, if the way from there has the same top. A barrier is the path's top over that landing, so it leaves out the energy to get away again afterwards. The binding energy is the free atom's and the empty sheet's, less that of the deepest minimum that counts, which needn't lie on the path. A height is over the sheet's middle plane, as that lies about the atom. The solid metal is antiferromagnetic bcc Cr.", "empty_sheet": {"cell": "C60N6", "unstrained_lattice_constant_A": 2.455, "faces_are_alike": true, "widest_straight_channel_radius_to_the_nuclei_A": 2.84, "buckling_A": 0.01, "cell_moment_muB": {"r²SCAN+rVV10": 0.0, "HSE06+rVV10": 0.0, "rev-vdW-DF2": 0.0, "RPBE": 0.0}, "work_function_of_the_upper_face_eV": 4.77, "about": "This is the lowest form that was found from starts near the plain cut. One whose atoms have hopped to other sites could be lower.", "largest_move_as_the_opening_relaxed_A": 0.07}, "free_atom_moment_muB": {"r²SCAN+rVV10": 6.0, "HSE06+rVV10": 6.0, "rev-vdW-DF2": 6.0, "RPBE": 6.0}, "outcome": "From above the atom relaxes as far as it does from below, so no barrier was found on the way in. What holds it back is the depth of its minimum. In r²SCAN+rVV10 the opening holds the atom 4.1 eV more tightly than the perfect sheet does, so getting away costs more than passing.", "energies": {"barrier_from_above_eV": {"r²SCAN+rVV10": 0.0}, "binding_energy_eV": {"r²SCAN+rVV10": 4.5, "HSE06+rVV10": 4.28, "rev-vdW-DF2": 4.48, "RPBE": 3.9}, "deepest_minimum_over_the_solid_metal_eV": {"r²SCAN+rVV10": -0.75}, "deepest_minimum_over_an_adatom_on_the_perfect_sheet_eV": {"r²SCAN+rVV10": -4.08, "HSE06+rVV10": -4.03, "rev-vdW-DF2": -4.07, "RPBE": -3.95}}, "agreement": {"binding_energy": "The 4 functionals span 0.60 eV (13% of r²SCAN+rVV10's value), and agree on the sign."}, "landing_from_above": {"height_A": -0.0, "nearest_neighbours_A": {"N": [2.05, 2.06]}, "guest_hirshfeld_moment_muB": 3.88, "guest_bader_charge_e": 1.38, "largest_move_of_a_sheet_atom_A": 0.06, "cell_moment_muB": {"r²SCAN+rVV10": 3.0, "HSE06+rVV10": 3.0, "rev-vdW-DF2": 3.04, "RPBE": 3.03}, "about_the_moments": "On the finer k-mesh r²SCAN+rVV10 gives the cell 3.48 μB, so these moments, and the splitting of any levels, come partly from the coarser one.", "work_function_of_the_upper_face_eV": 3.98}, "structures": {"about": "Cartesian positions in Å, from r²SCAN+rVV10, of the guest and of 24 of the sheet's atoms about its way.", "cell": [[14.728, 0.0, 0.0], [-7.364, 12.755, 0.0], [0.0, 0.0, 14.0]], "empty": ["C -1.16 3.50 0.00", "N 0.00 2.84 0.00", "C -1.22 4.94 0.00", "C 2.45 -2.76 0.00", "N 2.46 -1.42 0.00", "N 2.46 1.42 -0.01", "C 3.62 0.74 -0.01", "C 1.16 3.50 -0.01", "C 2.45 2.76 -0.01", "C 1.22 4.94 0.00", "C 3.62 -0.74 -0.01", "C 3.67 3.53 -0.01", "C -4.89 -1.41 0.00", "C -4.89 1.41 0.00", "C -3.62 0.74 0.01", "C -2.45 -2.76 0.01", "C -1.16 -3.50 0.01", "C -3.62 -0.74 0.01", "N -2.46 -1.42 0.01", "N -2.46 1.42 0.00", "C -3.66 3.53 0.00", "C -2.45 2.76 0.00", "N 0.00 -2.84 0.00", "C 1.16 -3.50 0.00"], "landing_from_above": ["Cr -0.44 0.79 0.00", "C -1.21 3.52 0.00", "N -0.03 2.80 -0.01", "C -1.23 4.95 0.00", "C 2.45 -2.76 0.00", "N 2.45 -1.42 0.00", "N 2.42 1.40 0.00", "C 3.59 0.73 0.00", "C 1.18 3.48 0.00", "C 2.43 2.77 0.00", "C 1.22 4.92 0.00", "C 3.61 -0.74 0.00", "C 3.65 3.52 0.00", "C -4.88 -1.41 0.00", "C -4.86 1.41 0.00", "C -3.60 0.72 0.00", "C -2.43 -2.75 0.00", "C -1.16 -3.50 0.00", "C -3.61 -0.73 0.00", "N -2.42 -1.40 0.00", "N -2.40 1.42 -0.01", "C -3.67 3.54 0.00", "C -2.44 2.81 0.00", "N 0.00 -2.83 0.00", "C 1.17 -3.50 0.00"]}, "run_times": ["relaxation with r²SCAN+rVV10 in our DFT code (2 atoms): 4 s on 8 vCPUs (AMD EPYC).", "starting structures, relaxed by the learned potential PET-MAD-S 1.6 (66 atoms): 56 s on 4 vCPUs (AMD EPYC).", "r²SCAN+rVV10 relaxations in our DFT code, with searches for lower electronic states, 8 runs (66 to 67 atoms): 69 to 421 s each on 16 vCPUs (AMD EPYC).", "a search for resting places and paths, by the learned potential PET-MAD-S 1.6 (67 atoms): 129 s on 8 vCPUs (AMD EPYC).", "single points in our DFT code, with searches for lower electronic states, by r²SCAN+rVV10, rev-vdW-DF2, RPBE, 3 runs (1 to 67 atoms): 37 to 282 s each on 16 vCPUs (AMD EPYC).", "HSE06+rVV10 single point in our DFT code, started from r²SCAN+rVV10's, with searches for lower electronic states, 2 runs (66 to 67 atoms): 27 to 32 s each on one H200.", "HSE06+rVV10 single point in our DFT code, started from r²SCAN+rVV10's, with searches for lower electronic states (1 atoms): 13 s on one H100.", "r²SCAN+rVV10 relaxation of the solid metal in our DFT code (2 atoms): 12 s on 8 vCPUs (AMD EPYC)."]}